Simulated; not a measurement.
{"formula": "PrMo2Si2C", "space_group": "P4/mmm", "property": "relaxed structure and formation energy", "method": {"name": "r²SCAN", "program": "our DFT code", "known_error": "On compounds of trivalent lanthanides with 4f in the core in our tests, it missed measured volumes by 1.5% and five formation enthalpies by 0.1 eV per atom on average. Its competing phases and elements may have used one too. Put on one zero, their energies agreed within 0.13 meV per atom in nine of ten, but about one magnetic run in fifty ended in another state."}, "notes": ["A learned potential took the relaxation's first steps, and DFT finished it. No distortion of lower symmetry was looked for, except any that an order of spins or orbitals brings, so the crystal may be unstable against one.", "The hull is built from a list of measured and predicted phases of these elements, in the same method. Most of those were relaxed by a learned potential and then loosely by DFT, which in a few left the potential's cell as it was.", "The states at the Fermi level are averaged over about 0.1 eV.", "Our list of phases has no other structure of this formula, so none was compared.", "Pr is calculated as trivalent, with its 4f electrons held in the core, so their moment and levels are left out. Its PAW file is pslibrary's, regenerated with an added f projector that was set by agreement with VASP.", "Holding 4f in the core leaves false steps in formation energy from one lanthanide to the next. The energy above the hull mostly cancels these steps. A frozen 4f shell overstates the lanthanides' contraction. In our r²SCAN tests against measured cells, insulators' volumes were typically 2% too large with Pr or Nd and 1 to 2% too small with Dy to Tm, against 0.5% too large with Y, La or Lu."], "structure": {"cell": {"a": 4.222, "c": 5.448}, "sites": [["Pr", "1a", 0, 0, 0], ["Mo", "2e", 0, 0.5, 0.5], ["Si", "2h", 0.5, 0.5, 0.2228], ["C", "1b", 0, 0, 0.5]], "relaxed_in": "r²SCAN", "before_relaxation": {"source": "a measured one from the Crystallography Open Database", "space_group": "P4/mmm", "cell": {"a": 4.214, "c": 5.409}, "sites": [["Pr", "1a", 0, 0, 0], ["Mo", "2e", 0, 0.5, 0.5], ["Si", "2h", 0.5, 0.5, 0.2212], ["C", "1b", 0, 0, 0.5]]}}, "values": {"formation_energy_eV_per_atom": -0.478, "energy_above_hull_meV_per_atom": 0, "band_gap_eV": 0.0, "states_at_fermi_level_per_eV_per_atom": 0.46, "unenhanced_sommerfeld_coefficient_mJ_per_K2_per_mol_of_atoms": 1.08, "density_g_per_cm3": 6.86, "volume_Å3_per_atom": 16.18, "magnetic_order_without_4f_moments": "none", "dimensions_of_bonding": 3, "is_polar": false, "nearest_neighbours_Å": {"Mo–C": 2.11, "Si–Si": 2.43, "Pr–C": 2.72}, "neighbours": {"Pr": "2 C at 2.72 Å (180° apart), 8 Si at 3.22 Å and 8 Mo at 3.45 Å", "Mo": "2 C at 2.11 Å (180° apart), 4 Si at 2.60 Å, 4 Mo at 2.99 Å and 4 Pr at 3.45 Å", "Si": "1 Si at 2.43 Å, 4 Mo at 2.60 Å and 4 Pr at 3.22 Å [1 more Si at 3.02 Å]", "C": "4 Mo at 2.11 Å and 2 Pr at 2.72 Å [CMo₄Pr₂ octahedron]"}, "lowest_mixture_of_other_formulas": [{"formula": "Pr2Mo2Si2C", "space_group": "C2/m", "share_of_atoms": 0.583, "formation_energy_eV_per_atom": -0.569, "structure_is_from": "Alexandria"}, {"formula": "Mo5Si3", "space_group": "I4/mcm", "share_of_atoms": 0.25, "formation_energy_eV_per_atom": -0.399, "structure_is_from": "the Materials Project"}, {"formula": "SiC", "space_group": "P6_3mc", "share_of_atoms": 0.146, "formation_energy_eV_per_atom": -0.3, "structure_is_from": "the Materials Project"}, {"formula": "MoC", "space_group": "P-6m2", "share_of_atoms": 0.021, "formation_energy_eV_per_atom": -0.159, "structure_is_from": "the Materials Project"}], "energy_above_that_mixture_meV_per_atom": 0}, "measured": ["Measured at 295 K: a = 4.214 Å and c = 5.409 Å (Dashjav et al., Zeitschrift für Kristallographie - New Crystal Structures 221, 267, 2006; COD 8102954). The relaxed volume is 1.1% larger. In the measured cell, the relaxed fractional coordinates put every atom within 0.01 Å of its measured place.", "Measured: volume 16.01 Å³/atom (295 K, diffraction)."], "notes_on_the_results": {"notes": ["The formation energy is relative to double hcp Pr, bcc Mo, diamond Si and graphite.", "The relaxed crystal is itself among the listed phases, one from the Materials Project, and the Materials Project or the COD lists a sample in its space group.", "No lower state came from starting with parallel or opposed spins."]}, "run_times": {"relaxation_and_ground_state": ["Our DFT code, r²SCAN single point, 13 runs: from 3 s (6 atoms, 400 k-points, light settings) to 25 s (12 atoms, 180 k-points, spin-polarised, light settings) on 4 vCPUs, summing to 2.3 min.", "Our DFT code, r²SCAN relaxation, 2 runs (6 atoms): 8 s (864 k-points, 4 steps) and 13 s (392 k-points, 5 steps) on 4 vCPUs.", "Our DFT code, r²SCAN single point with band energies (6 atoms, 490 k-points, bands at 205 k-points): 10 s on 4 vCPUs (Intel Xeon 6975P-C).", "Together these used 11 vCPU-minutes."]}}